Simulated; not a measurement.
{"formula": "V3Rh4Pt", "space_group": "Pmma", "property": "relaxed structure and formation energy", "method": {"name": "r²SCAN", "program": "dft", "known_error": "On magnetic metals in our tests, it missed measured formation enthalpies by 0.08 eV per atom and volumes by 2% on average. Its competing phases and elements may have used any of our builds. Put on one zero, their energies agreed within 0.13 meV per atom in nine of ten, but about one magnetic run in fifty ended in another state."}, "notes": ["A learned potential took the relaxation's first steps, and DFT finished it. No distortion of lower symmetry was looked for, except any that an order of spins or orbitals brings, so the crystal may be unstable against one.", "The values with spin–orbit coupling rest on a further run, with no atom moved and the spins started along c. All the others leave it out.", "The hull is built from a list of measured and predicted phases of these elements, in the same method. Most of those were relaxed by a learned potential and then loosely by DFT, which in a few left the potential's cell as it was.", "In our tests the cohesive energies of 22 transition metals missed by 0.4 eV per atom on average, and a compound carries its elements' errors in proportion.", "The states at the Fermi level are averaged over about 0.1 eV.", "A label such as V1 counts that element's sites, in the structure's order.", "The formation energy is relative to bcc V, fcc Rh and fcc Pt.", "Our list of phases has no other structure of this formula, so none was compared.", "r²SCAN can give a metal moments that are too large, or that the real one lacks, and can choose the wrong order."], "structure": {"cell": {"a": 8.651, "b": 5.454, "c": 4.638}, "sites": [["V", "2a", 0, 0, 0], ["V", "2e", 0.25, 0, 0.3465], ["V", "2f", 0.25, 0.5, 0.3317], ["Rh", "4h", 0, 0.2453, 0.5], ["Rh", "4k", 0.25, 0.2511, 0.8439], ["Pt", "2b", 0, 0.5, 0]], "relaxed_in": "r²SCAN", "before_relaxation": {"source": "a calculated one from the Alexandria database", "space_group": "Pmma", "cell": {"a": 8.717, "b": 5.483, "c": 4.679}, "sites": [["V", "2a", 0, 0, 0], ["V", "2e", 0.25, 0, 0.3435], ["V", "2f", 0.25, 0.5, 0.3323], ["Rh", "4h", 0, 0.2447, 0.5], ["Rh", "4k", 0.25, 0.2502, 0.8445], ["Pt", "2b", 0, 0.5, 0]]}}, "values": {"formation_energy_eV_per_atom": -0.428, "energy_above_hull_meV_per_atom": 64, "cohesive_energy_eV_per_atom": 5.61, "band_gap_eV": 0.0, "states_at_fermi_level_per_eV_per_atom": 0.6, "unenhanced_sommerfeld_coefficient_mJ_per_K2_per_mol_of_atoms": 1.41, "density_g_per_cm3": 11.53, "volume_Å3_per_atom": 13.68, "magnetic_order": "antiferromagnetic", "kind_of_order_is_decided_in_this_method": true, "net_moment_μB_per_formula_unit": 0.0, "formation_energy_with_spin_orbit_eV_per_atom": -0.428, "band_gap_with_spin_orbit_eV": 0.0, "states_at_fermi_level_with_spin_orbit_per_eV_per_atom": 0.61, "dimensions_of_bonding": 3, "is_polar": false, "nearest_neighbours_Å": {"V–Rh": 2.64, "V–Pt": 2.65}, "neighbours": {"V1": "8 Rh (4 at 2.66 and 4 at 2.68 Å), 2 V at 2.69 Å and 2 Pt at 2.73 Å [cuboctahedron]", "V2": "8 Rh (4 at 2.64, 2 at 2.68 and 2 at 2.70 Å) and 4 V (2 at 2.69 and 2 at 2.73 Å) [anticuboctahedron]", "V3": "8 Rh (2 at 2.64, 4 at 2.69 and 2 at 2.74 Å), 2 Pt at 2.65 Å and 2 V at 2.73 Å [anticuboctahedron]", "Rh1": "6 V (2 at 2.64, 2 at 2.68 and 2 at 2.69 Å), 4 Rh (1 at 2.68, 2 at 2.69 and 1 at 2.78 Å) and 2 Pt at 2.70 Å [cuboctahedron]", "Rh2": "6 V at 2.64 to 2.74 Å, 2 Pt at 2.65 Å and 4 Rh (2 at 2.69, 1 at 2.72 and 1 at 2.74 Å) [anticuboctahedron]", "Pt": "4 V (2 at 2.65 and 2 at 2.73 Å) and 8 Rh (4 at 2.65 and 4 at 2.70 Å) [cuboctahedron]"}, "lowest_mixture_of_other_formulas": [{"formula": "VRh3", "space_group": "P6_3/mmc", "share_of_atoms": 0.5, "formation_energy_eV_per_atom": -0.424, "structure_is_from": "the Materials Project"}, {"formula": "VPt", "space_group": "Pmma", "share_of_atoms": 0.25, "formation_energy_eV_per_atom": -0.678, "structure_is_from": "the Materials Project"}, {"formula": "VRh", "space_group": "Cmmm", "share_of_atoms": 0.25, "formation_energy_eV_per_atom": -0.442, "structure_is_from": "the Materials Project"}], "energy_above_that_mixture_meV_per_atom": 64}, "notes_on_the_results": {"notes": ["The VRh₃ in the mixture lies 9 meV per atom below a measured form, which is in space group Pm-3m (COD 1523066)."]}, "run_times": {"relaxation_and_ground_state": ["The learned potential PET-OMat, first guess at the structure, which DFT may not use (16 atoms): 10 s on 4 vCPUs (AMD EPYC).", "r²SCAN single point (16 atoms, 48 k-points, spin-polarised): 80 s on 16 vCPUs (Intel Xeon).", "r²SCAN relaxation, 4 runs (spin-polarised): from 15 s (16 atoms, 180 k-points, 6 steps) to 2.0 min (32 atoms, 90 k-points, 5 steps) on 16 vCPUs, summing to 3.9 min.", "r²SCAN single point (16 atoms, 150 k-points, light settings): 15 s on 4 vCPUs (Intel Xeon).", "r²SCAN single point, 39 runs (spin-polarised): from 13 s (16 atoms, 150 k-points, light settings) to 4.0 min (32 atoms, 90 k-points, light settings) on 16 vCPUs, summing to 45 min.", "r²SCAN single point with band energies (32 atoms, 240 k-points, bands at 114 k-points, spin-polarised): 72 s on 16 vCPUs (AMD EPYC).", "r²SCAN single point with density of states (32 atoms, 48 k-points, 384-point k-mesh for the density of states, spin-polarised): 55 s on 16 vCPUs (Intel Xeon).", "r²SCAN+SOC single point with density of states (32 atoms, 48 k-points, 384-point k-mesh for the density of states): 6.0 min on 16 vCPUs (Intel Xeon).", "Together these used 15 vCPU-hours."]}}